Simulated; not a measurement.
{"formula": "Ca4PuTe5", "space_group": "I4/mmm", "property": "plasma frequency and Fermi velocity", "method": {"name": "r²SCAN+rVV10", "program": "The DFT code and BoltzTraP2 26.3.1", "known_error": "In our tests on 28 metals, its plasma frequencies missed the measured ones by 13% in the median and were mostly too high, most of all in the magnets Fe and FeSn, at 1.7 and 2.6 times the measured."}, "notes": ["BoltzTraP2 interpolated the bands from 456 irreducible k-points. The sums over the Fermi surface are at 300 K, without spin–orbit coupling. The plasma frequency is Drude's, unscreened. All electrons are taken to have one mean free path λ, which isn't calculated. Correlations that make electrons heavier are left out.", "In reality an actinide's 5f bands are much changed by spin–orbit coupling and by correlation, which are left out, so these figures are only a rough guide wherever those bands reach the Fermi level.", "These are the figures of the magnetic order that is given, and can change much with that order.", "The remaining notes are on the crystal's structure and ground state.", "A partly filled 5f shell has several states in r²SCAN, and a calculation can end in one that is up to 0.1 eV per atom above the lowest, with another gap and another ranking of the magnetic orders. In our tests, r²SCAN's volumes for metals with moments on plutonium ran from 6% too small to 10% too large.", "The ground state's moments on plutonium are the spins alone, without the orbital moments that spin–orbit coupling brings. The real moments on plutonium, and their order, may be quite different, and in many such metals they vanish.", "DFT can miss strong correlation in the 5f bands of plutonium, so the real states at the Fermi level may be quite different.", "r²SCAN+rVV10 can give a metal moments that are too large, or that the real one lacks, and can choose the wrong order."], "caution": "Some of these results are doubtful; see the notes after them.", "structure": {"cell": {"a": 4.48, "c": 31.826}, "sites": [["Ca", "4e", 0, 0, 0.2005], ["Ca", "4e", 0, 0, 0.3997], ["Pu", "2a", 0, 0, 0], ["Te", "2b", 0, 0, 0.5], ["Te", "4e", 0, 0, 0.1009], ["Te", "4e", 0, 0, 0.3001]], "relaxed_in": "r²SCAN+rVV10", "starting_structure": "a calculated one from the Alexandria database"}, "values": {"plasma_frequency_eV": 0.92, "rms_fermi_velocity_1e5_m_per_s": 2.49, "resistivity_times_mean_free_path_1e-16_ohm_m2": 151, "lowest_plasma_frequency_eV": 0.64, "highest_plasma_frequency_eV": 1.03, "resistivity_times_mean_free_path_along_best_axis_1e-16_ohm_m2": 116, "resistivity_times_mean_free_path_along_worst_axis_1e-16_ohm_m2": 374, "spin_polarisation_of_current_percent": 49}, "ground_state": {"method": "r²SCAN+rVV10", "program": "dft", "energy_above_hull_meV_per_atom": 12, "magnetic_order": "ferromagnetic"}, "notes_on_the_results": {"notes": ["The plasma frequency is 1.03 eV in the ab plane and 0.64 along c, with a root mean square of 0.92.", "The resistivity times λ is 116 × 10⁻¹⁶ Ω m² in the ab plane and 374 along c, with a harmonic mean of 151.", "The mean plasma frequency is 0.79 eV for the majority spin and 0.46 eV for the minority spin, which add in squares. In these sums the two spins have 0.14 and 0.03 states per eV and atom, with root-mean-square velocities of 2.36 and 3.03 × 10⁵ m/s. With one relaxation time, the current's spin polarisation is 49%, in favour of the majority spin.", "In this method it has few carriers, whose number rests on a slight overlap of the bands, so these figures are only rough.", "The remaining notes are on the crystal's structure and ground state.", "Spin–orbit coupling takes the ground state's density of states at the Fermi level from 0.17 to 0.58 per eV per atom. So large a change may come from a sharp peak, and is then unreliable."]}, "run_times": {"this_property": ["r²SCAN+rVV10 single point with band energies, 7 runs (10 atoms, 288 k-points, spin-polarised): from 87 s (bands at 35 k-points) to 4.6 min (bands at 456 k-points) on 16 vCPUs (Intel Xeon), summing to 20 min.", "BoltzTraP2, band interpolation and Boltzmann transport, 4 runs (10 atoms): from 3 s (10 bands, 198 irreducible k-points) to 4 s (10 bands, 456 irreducible k-points) on 4 vCPUs (AMD EPYC), summing to 15 s.", "Together these used 5.4 vCPU-hours."]}}